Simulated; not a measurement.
{"formula": "MgIn2SnAs4", "space_group": "I-42m", "property": "band gap under pressure", "method": {"name": "r²SCAN+rVV10, from cells of slightly less and more volume with the shape and atoms relaxed, at 0 K", "program": "dft", "known_error": "In our tests of r²SCAN on nine mostly stiff crystals without moments, the gap's dE/d ln V was on average 1.0 eV from the measured one and its dE/dP 7 meV per GPa, though a soft crystal's error per GPa can be many times that."}, "notes": ["The slopes leave out spin–orbit coupling, which can change them."], "caution": "The crystal's structure or ground state is in some doubt; see the notes after the results.", "structure": {"cell": {"a": 6.076, "c": 12.018}, "sites": [["Mg", "2a", 0, 0, 0], ["In", "4d", 0, 0.5, 0.25], ["Sn", "2b", 0, 0, 0.5], ["As", "8i", 0.2493, 0.2493, 0.1229]], "relaxed_in": "r²SCAN+rVV10", "starting_structure": "a calculated one, made by putting other elements into a structure from the Materials Project or the Crystallography Open Database and relaxing it with the learned potential PET-OMat"}, "values": {"gap_slope_with_pressure_meV_per_GPa": 90.2, "gap_slope_with_log_volume_eV": -5.2, "least_direct_gap_slope_with_log_volume_eV": -5.2, "hydrostatic_bulk_modulus_GPa": 57.6}, "ground_state": {"method": "r²SCAN+rVV10", "program": "dft", "energy_above_hull_meV_per_atom": 0, "band_gap_eV": 0.63, "band_gap_with_spin_orbit_eV": 0.54, "magnetic_order": "none"}, "notes_on_the_results": {"notes": ["With 2% less and more volume (steps of 0.02 in ln V), and the shape and atoms relaxed, the pressure changes by +1.20 and −1.10 GPa, which is a bulk modulus of 57.6 GPa. Each 1% of volume changes a by 0.33% and c by 0.33%.", "The r²SCAN+rVV10 gap changes by +105 meV when squeezed and by −103 meV when stretched, so dE/d ln V is −5.20 eV and dE/dP is 90.2 meV per GPa.", "The gap stays direct, so the least direct gap has nearly the same slope.", "The remaining notes are on the crystal's structure and ground state.", "At its size, the gap in r²SCAN+rVV10 is typically 20 to 40% too narrow, by our tests, and can be under half the real one."]}, "run_times": {"this_property": ["r²SCAN+rVV10 relaxation in a fixed cell, 5 runs (8 atoms, 200 k-points): from 7 s (1 step) to 41 s (3 steps) on 16 vCPUs (AMD EPYC), summing to 95 s.", "r²SCAN+rVV10 single point with band energies, 3 runs (8 atoms, 5×5×5 k-mesh): from 30 s (bands at 37 k-points) to 31 s (bands at 31 k-points) on 4 vCPUs (Intel Xeon), summing to 91 s.", "Together these used 31 vCPU-minutes."]}}